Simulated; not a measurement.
{"formula": "K6CdO4", "space_group": "P6_3mc", "property": "lattice thermal conductivity", "of": {"temperature_K": 300}, "method": {"name": "the phonons' Boltzmann equation with three-phonon, four-phonon and isotope scattering, and wave-like tunnelling between branches, on forces from r²SCAN", "program": "The DFT code, phono3py 4.13 and FourPhonon 1.3, with our own scripts for the force constants", "known_error": "In our test of r²SCAN near 300 K on 7 crystals with such strongly damped phonons, it was typically a factor of 1.4 from the measured value, and mostly too low."}, "notes": ["The crystal is taken as perfectly ordered, and any mixing of its elements on one kind of site, as in a solid solution, would usually lower the conductivity, and greatly if their masses differ widely.", "The conductivity is a mean over directions, for the perfect lattice as it is at 0 K, whether or not that survives to this temperature.", "The force constants were fitted to the forces in 64 randomly displaced supercells, with Born charges found by perturbation theory with r²SCAN.", "The strongest bonds set the cubic forces' share, which says little of a loosely held atom.", "The carriers' medians are weighted by the heat that each mode carries, and that of the free path needn't be the product of the other two. These medians follow whichever modes still carry the heat, so more scattering can raise them.", "Branches are counted from the lowest at each wavevector.", "The phonons' mesh has 343 wavevectors, and a listed mode's share of the heat is that of all its equivalent wavevectors together. The modes nearest Γ also stand for the longer waves that the mesh misses, so their shares, and those of the lowest frequencies, depend on the mesh.", "Tunnelling between branches is in the conductivity, and is left out of the shares of the heat and of the medians.", "An element's sites are numbered in the order in which the structure lists them.", "Wavevectors q are in the reciprocal axes of the conventional cell.", "The remaining notes are on the crystal's structure and ground state.", "The gap of an oxide of Zn, Cd, In or tetravalent Sn in r²SCAN is often half the real one."], "caution": "Some of these results are doubtful; see the notes after them.", "structure": {"cell": {"a": 8.659, "c": 6.617}, "sites": [["K", "6c", 0.1439, 0.8561, 0], ["K", "6c", 0.4634, 0.5366, 0.3311], ["Cd", "2b", "1/3", "2/3", 0.7214], ["O", "2b", "1/3", "2/3", 0.0544], ["O", "6c", 0.192, 0.808, 0.61]], "relaxed_in": "r²SCAN", "starting_structure": "a calculated one from the Materials Project"}, "values": {"conductivity_W_per_m_K": 1.6, "conductivity_by_axis_W_per_m_K": {"a": 1.5, "b": 1.5, "c": 1.8}, "isotopically_pure_conductivity_W_per_m_K": 1.6, "conductivity_in_100_nm_grains_W_per_m_K": 1.3, "conductivity_by_axis_within_one_100_nm_grain_W_per_m_K": {"a": 1.2, "b": 1.2, "c": 1.4}, "frequency_below_which_heat_is_carried_in_100_nm_grains_cm-1": {"50%": 41, "90%": 130}, "percent_of_heat_by_the_lowest_three_branches_in_100_nm_grains": 79, "lattice_thermal_diffusivity_mm2_per_s": 0.8, "isochoric_heat_capacity_MJ_per_m3_K": 1.96, "heat_carriers": {"median_free_path_nm": 24, "median_speed_km_per_s": 2.1, "median_lifetime_ps": 8.9, "percent_of_heat_capacity_that_carries_half_the_heat": 0.49}, "frequency_below_which_heat_is_carried_cm-1": {"50%": 36, "90%": 95}, "percent_of_heat_by_frequency_cm-1": {"0 to 20": 14, "20 to 40": 41, "40 to 60": 27, "60 to 80": 7, "80 to 100": 2, "100 to 120": 1, "120 to 140": 2, "140 to 160": 2, "over 160": 5}, "percent_of_heat_by_branch": {"1": 26, "2": 31, "3": 27, "4": 2, "5": 1, "6": 1, "7 to 66": 12}, "modes_that_carry_the_most_heat": [{"branch": 3, "at": "q = (1/7, 0, 0)", "equivalent_wavevectors": 6, "frequency_cm-1": 28, "speed_km_per_s": 4.3, "lifetime_ps": 17, "percent_of_heat": 7.2}, {"branch": 3, "at": "q = (1/7, 0, 1/7)", "equivalent_wavevectors": 12, "frequency_cm-1": 41, "speed_km_per_s": 4.0, "lifetime_ps": 9.0, "percent_of_heat": 6.7}, {"branch": 2, "at": "q = (1/7, 0, 0)", "equivalent_wavevectors": 6, "frequency_cm-1": 15, "speed_km_per_s": 2.3, "lifetime_ps": 47, "percent_of_heat": 5.9}, {"branch": 2, "at": "q = (1/7, 0, 1/7)", "equivalent_wavevectors": 12, "frequency_cm-1": 24, "speed_km_per_s": 2.4, "lifetime_ps": 22, "percent_of_heat": 5.7}, {"branch": 1, "at": "q = (1/7, 0, 0)", "equivalent_wavevectors": 6, "frequency_cm-1": 14, "speed_km_per_s": 2.1, "lifetime_ps": 44, "percent_of_heat": 4.6}, {"branch": 1, "at": "q = (1/7, 0, 1/7)", "equivalent_wavevectors": 12, "frequency_cm-1": 22, "speed_km_per_s": 2.1, "lifetime_ps": 21, "percent_of_heat": 4.4}, {"branch": 3, "at": "q = (0, 0, 1/7)", "equivalent_wavevectors": 2, "frequency_cm-1": 32, "speed_km_per_s": 4.4, "lifetime_ps": 17, "percent_of_heat": 3.4}, {"branch": 2, "at": "q = (1/7, 1/7, 1/7)", "equivalent_wavevectors": 12, "frequency_cm-1": 31, "speed_km_per_s": 2.2, "lifetime_ps": 14, "percent_of_heat": 2.4}], "heat_capacity_weighted_anharmonic_linewidth_percent_of_frequency": 5.9, "cubic_forces_at_classical_thermal_displacements_percent_of_harmonic": 30, "four_phonon_percent_of_heat_carrying_phonons_scattering": 10, "tunnelling_percent_of_conductivity": 25}, "ground_state": {"method": "r²SCAN", "program": "dft", "energy_above_hull_meV_per_atom": 0, "magnetic_order": "none"}, "notes_on_the_results": {"notes": ["The conductivity would be 8% higher without four-phonon scattering, and unchanged in the relaxation-time approximation.", "Our own correction for the longest sound waves, which phono3py's mesh samples poorly, gives 13% of the conductivity.", "The grains' walls are taken to scatter every phonon. The conductivity in grains includes 0.39 W/(m K) of tunnelling, which was calculated again with the walls' scattering added to the modes' widths. The values by axis within one grain include tunnelling.", "Tunnelling isn't calculated again for the mean values without four-phonon scattering and with one isotope of each element, but is held at 0.39 W/(m K).", "By the fitted force constants, the lowest optical mode at Γ is 78 cm⁻¹, moving the atoms mostly perpendicular to c, with 99% of its kinetic energy on K (66% on K2 and 33% on K1); and the lowest mode of the waves that double the cell, at M, is 38 cm⁻¹, moving the atoms mostly perpendicular to c, with 51% of its kinetic energy on K (33% on K2 and 18% on K1), 36% on Cd and 14% on O. Under 40 cm⁻¹ the fit can be off by tens of cm⁻¹, and can hide a weak instability. A mode can be low because its atoms are heavy, so these shares needn't show which atom is held most loosely.", "At 300 K its phonons are strongly damped. Heat then also shifts their frequencies, which is left out, and can change the value by a third or more.", "A separate calculation of its harmonic spectrum, by frozen waves, found no imaginary mode at its own wavevectors."]}, "run_times": {"this_property": ["Drawing of randomly displaced supercells: 3 s on 4 vCPUs (AMD EPYC).", "r²SCAN single point, 68 runs: from 9 s (88 atoms, 2 k-points) to 31 s (110 atoms, 4 k-points) on 16 vCPUs (AMD EPYC), summing to 21 min.", "r²SCAN DFPT permittivity and Born charges with their ground state (22 atoms, 4×4×4 k-mesh, further k-points of its own for the field's response): 26 s on 16 vCPUs (AMD EPYC).", "phono3py and FourPhonon, phonon Boltzmann transport with three-phonon scattering and randomly sampled four-phonon processes, after a fit of force constants to given forces (22 atoms, 343 three-phonon q-points): 6.3 min on 16 vCPUs (AMD EPYC).", "Together these used 7.4 vCPU-hours."]}}